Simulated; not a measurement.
{"formula": "Nb2C", "space_group": "P-3m1", "property": "shifts of the vibrations at Γ with pressure", "method": {"name": "harmonic modes at Γ, from force constants by perturbation theory in r²SCAN, in cells with 2% less and more volume, with the shape and atoms relaxed", "program": "The DFT code, with our own scripts for the modes and their slopes", "known_error": "In our only test on a metal, Sb, the slope was nearly twice the measured one, while in 14 insulators without moments, half of 62 measured slopes, all under 10 cm⁻¹ per GPa, were met within 0.4."}, "notes": ["A Grüneisen parameter is −d ln ν/d ln V, and a slope is that times the frequency over the bulk modulus, both at zero pressure and 0 K.", "In our tests, two codes' Grüneisen parameters differed by up to 0.15 for lines above 170 cm⁻¹, and mostly by up to 0.4 for those from 90 to 150, and none under 90 was compared. For a line near 90 cm⁻¹ that pressure softens fast, they were −5.9 and −4.4.", "The k-points can move a metal's low modes far: in our tests a denser mesh raised one by half in one metal, and made a large imaginary one real in another.", "The remaining notes are on the crystal's structure and ground state.", "A real form can lie above another if it is made at high pressure or temperature. DFT can also misrank two forms, as r²SCAN puts rutile above anatase, and hcp Co above bcc."], "caution": "Some of these results are doubtful; see the notes after them.", "values": {"highest_mode_slope_cm-1_per_GPa": 3.1, "highest_mode_gruneisen_parameter": 1.19, "least_gruneisen_parameter_of_modes_from_50_cm-1": 1.19, "modes": [{"frequency_cm-1": 158, "symmetry": "Eg", "allowed_in": "Raman", "gruneisen_parameter": 1.3, "slope_cm-1_per_GPa": 0.9, "kinetic_energy_and_motion": "Nb 100%"}, {"frequency_cm-1": 290, "symmetry": "A1g", "allowed_in": "Raman", "gruneisen_parameter": 1.44, "slope_cm-1_per_GPa": 1.8, "kinetic_energy_and_motion": "Nb 100%"}, {"frequency_cm-1": 596, "symmetry": "A2u", "allowed_in": "infrared", "gruneisen_parameter": 1.33, "slope_cm-1_per_GPa": 3.4, "kinetic_energy_and_motion": "C 94%; stretches Nb–C"}, {"frequency_cm-1": 614, "symmetry": "Eu", "allowed_in": "infrared", "gruneisen_parameter": 1.19, "slope_cm-1_per_GPa": 3.1, "kinetic_energy_and_motion": "C 94%; stretches Nb–C"}], "bulk_modulus_GPa": 233, "percent_change_of_axes_for_1_percent_of_volume": {"a": 0.33, "c": 0.34}}, "structure": {"cell": {"a": 3.133, "c": 4.983}, "sites": [["Nb", "2d", "1/3", "2/3", 0.2504], ["C", "1a", 0, 0, 0]], "relaxed_in": "r²SCAN", "starting_structure": "a calculated one from the Materials Project"}, "ground_state": {"method": "r²SCAN", "program": "dft", "energy_above_hull_meV_per_atom": 11, "magnetic_order": "none"}, "notes_on_the_results": {"notes": ["If it's really a metal, free electrons largely hide the infrared lines.", "A separate calculation of its harmonic spectrum, by frozen waves, found no imaginary mode at its own wavevectors.", "The remaining notes are on the crystal's structure and ground state.", "The crystal lies 11 meV per atom above another structure of this formula, one from the Materials Project in space group Pnma."]}, "run_times": {"this_property": ["r²SCAN relaxation in a fixed cell, 5 runs (3 atoms, 6,048 k-points): from 7 s (1 step) to 20 s (3 steps) on 16 vCPUs, summing to 56 s.", "r²SCAN DFPT Γ-point phonons with their ground state, 3 runs (3 atoms, 5,616 k-points): 87 s to 2.8 min each on 16 vCPUs (AMD EPYC), summing to 5.9 min.", "Together these used 1.8 vCPU-hours."]}}